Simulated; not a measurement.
{"film": "amorphous In–Zn oxide (In:Zn = 5:1)", "defect": "one H in an oxygen vacancy", "method": "Plane-wave PAW DFT in VASP 6.6.1, with the potentials In_d, Ga_d_GW, Zn, O and H, at 450 eV, in a periodic amorphous cell of about 72 metal atoms, made self-consistent at the one k-point (¼, ¼, ¼). Each run begins with a rough one in PBEsol, which in a charged cell gives a BRMIX warning, as it starts from neutral atoms. Every run is a single point at a structure that r²SCAN relaxed in our DFT code, in a cell that a learned potential had quenched. A defect's structure is a minimum from a search about one site. It needn't be the lowest there, nor its charge the stable one. The cell has one defect for about 100 O, and a uniform background cancels any charge. Its O are matched to the perfect film's by the least movement, which also names any vacant site, and a distance from the defect is from the nearest of that site and its H. r²SCAN and LAK are meta-GGAs, and HSE06 is a screened hybrid. A shift is a core electron's binding energy, as XPS sees it, less its element's mean in the perfect cell. An initial-state shift has no hole, and is that of the depth of r²SCAN's 1s level, for the metals too. A shift with the hole comes from the cost in total energy of taking an electron from one atom's O 1s, In 3d, Ga 2p or Zn 2p shell and out of the cell, while the valence electrons relax, without spin, and the atoms and the other core electrons are held. That cost less the 1s level's depth is set against its mean over eight O, or two atoms of that metal, drawn at random from the perfect cell, and the difference is added to the initial-state shift. A defect's cell is aligned with the perfect one on the levels of the half of the atoms that lie furthest from the defect. The atoms described are any hydroxyl's O, the nearest metal to any H on metal and, where electrons are trapped, the nearby metal or pair of metals whose spheres gain most s electrons in r²SCAN. Beside an H, those must also match the metals that hold the electrons in our DFT code. If that leaves no O or no metal, the most changed one is added, which is that within 4 Å whose 1s level the defect moves most, up or down. In, Ga and Zn count as bonded to O within 2.65, 2.35 and 2.5 Å, and to H within 2.45, 2.2 and 2.25, and H to O within 1.3.", "film's_making": "The film is modelled by 7 cubic, periodic and stoichiometric cells of 174 atoms, with no surface and no hydrogen of their own. A learned potential cooled each from a melt, at 30 K/ps from 1,900 to 700 K, at no pressure. Most compositions were cooled more slowly, but those like this one then tend to crystallise. 1 more of this film's cells was dropped for beginning to crystallise. r²SCAN relaxed the cells to zero pressure, though a cube keeps a shear stress of about 1 GPa, and aged them: it put a vacancy (neutral, and +2) or a proton at each O, or a hydride beside each metal atom, relaxed, undid that and relaxed again, and kept any form that was over 0.04 eV lower with no O–O or metal–metal bond. A wider search can still find lower ones. A sputtered or ALD film isn't made so, and its structure may differ.", "known_errors": "An initial-state shift can have the wrong sign beside a defect: in our first 450 or so defects, r²SCAN's hole added 0.4 to 1.0 eV at a hydroxyl, and took 0.3 to 1.0 eV from a metal with trapped electrons, 0.2 ± 0.1 from a hydride's metal and 0.1 ± 0.2 from an O beside a vacancy. Beside a charged defect that was alone, with no free carriers, the shifts would be roughly 0.2 eV higher for each positive charge and lower for each negative one, which can be 100% of them, and that isn't added. The few drawn atoms leave the zero of the shifts with a hole unsure by about 0.04 eV, or 8% of a shift of 0.5 eV. In five defects' cells, a cutoff of 600 eV or four k-points moved r²SCAN's shifts by at most 0.01 eV, or 2% of their mean size. Between gases, such shifts were within about 5% of those of PySCF with all electrons, though each metal had only two or three gases. No larger cell was tried, and no second code has repeated a film.", "lab_check": "Against hydroxyls' measured O 1s shifts in eight crystalline hydroxides and oxyhydroxides, r²SCAN's were 14% (0.16 eV) off on average, mostly too small, which passes our bar of 25%. LAK's and HSE06's were 12% off. In amorphous InGaZnO₄, ZnGa₂O₄ and ZnAl₂O₄, seven separations of O 1s from a metal's line, less the same in that metal's own oxide, were 92% (0.23 eV) off in r²SCAN, which misses that bar, though the sources themselves scatter by 0.1 to 0.3 eV. The shifts of metal–metal bonds in GaSe and InSe had the right sign and were 33% too small, but are too few for a test. No shift at a vacancy or a hydride was checked.", "series": "XPS shifts: single H atoms in oxygen vacancies in amorphous In–Zn oxide (In:Zn = 5:1)", "cell": {"name": "cell 3, site 108", "atoms_with_no_defect": "In60 Zn12 O102", "side_Å": 13.24, "film's_density_g/cm³": 6.63}, "charge": "−1", "hydrogen_is": "H on metal", "metals_about_the_vacant_site_in_the_perfect_film": "In3", "atoms_within_4_Å_of_the_defect_or_described_below,_by_their_numbers_in_this_cell,_xyz_in_Å": "the vacant site: -0.03 -0.61 0.47; H 173: 0.00 0.00 0.00; O 83: -0.56 -2.22 1.07; In 58: -1.82 -0.39 0.68; In 10: 1.55 -0.74 -0.83; In 39: 1.10 -1.61 2.30; O 91: 1.83 1.39 -1.28; O 166: -2.29 -0.60 -1.54; O 164: 2.74 -0.92 1.12; O 143: -1.12 2.33 -1.31; O 115: -1.75 0.89 2.35; O 148: 1.08 -2.80 -1.25; O 129: 1.23 0.64 2.91; In 15: 0.23 1.56 -2.65; O 88: 0.55 -0.46 -3.02; In 34: -0.13 2.34 2.51; In 7: -0.48 -3.89 -0.45; O 73: -3.24 -2.07 0.94; O 72: -1.76 -1.71 3.47; In 42: -1.20 -1.62 -3.04; O 157: -3.48 1.17 0.17; Zn 62: 3.06 0.81 2.21; In 48: -2.97 1.54 -1.92; In 25: 2.23 3.18 -0.17; In 41: -2.10 -3.40 2.27; O 171: 3.52 -0.94 -1.45; In 45: 2.14 -4.34 1.94", "about_this_form": ["In r²SCAN this form's highest filled level lies over the conduction edge or within 0.3 eV of it, so in a larger cell the band may take its electrons.", "Its H is bonded as at charge +1, and metals nearby trap the two further electrons. Except in Ga-rich films with no In, such forms nearly always lie over their site's form at +1 in HSE06, even with the Fermi level at the conduction edge."], "atoms": [{"line": "O 1s of atom 72", "is": "the most changed O within 4 Å", "neighbours_(and_how_many_O_each_metal_has)": "In at 2.03 Å (6 O), In at 2.03 Å (6 O), In at 2.10 Å (6 O)", "from_the_defect_Å": 3.63, "in_the_perfect_film": "In at 2.10 Å (6 O), In at 2.14 Å (6 O), In at 2.16 Å (6 O), In at 2.40 Å (6 O)", "moved_from_there_Å": 0.41, "initial-state_shift_in_r²SCAN_eV": -0.58, "of_which_the_change_from_the_perfect_film_eV": -0.54, "shift_with_the_hole_eV": {"r²SCAN": -0.42, "LAK": -0.45, "HSE06": -0.42}}, {"line": "In 3d of atom 10", "is": "the nearest metal to an H on metal", "neighbours": "O at 2.07, 2.15, 2.19, 2.29 and 2.42 Å; H at 1.91 Å; nearest metal In at 3.22 Å", "from_the_defect_Å": 1.91, "in_the_perfect_film": "O at 2.06, 2.06, 2.15, 2.20, 2.39 and 2.46 Å; nearest metal In at 3.24 Å", "moved_from_there_Å": 0.12, "initial-state_shift_in_r²SCAN_eV": 0.32, "of_which_the_change_from_the_perfect_film_eV": 0.41, "shift_with_the_hole_eV": {"r²SCAN": 0.11, "LAK": 0.1, "HSE06": 0.11}}, {"line": "In 3d of atom 45", "is": "a metal with a share of the trapped electrons", "neighbours": "O at 2.19, 2.25, 2.26 and 2.29 Å; nearest metal In at 2.95 Å", "from_the_defect_Å": 4.56, "in_the_perfect_film": "O at 2.10, 2.14, 2.17, 2.20 and 2.23 Å; nearest metal In at 3.22 Å", "moved_from_there_Å": 0.17, "s_electrons_gained_in_r²SCAN": 0.18, "initial-state_shift_in_r²SCAN_eV": 0.22, "of_which_the_change_from_the_perfect_film_eV": -0.17, "shift_with_the_hole_eV": {"r²SCAN": -0.49, "LAK": -0.51, "HSE06": -0.55}}, {"line": "In 3d of atom 39", "is": "a metal with a share of the trapped electrons", "neighbours": "O at 2.09, 2.14, 2.16 and 2.33 Å; nearest metal In at 2.95 Å", "from_the_defect_Å": 2.38, "in_the_perfect_film": "O at 2.08, 2.09, 2.22, 2.23, 2.24 and 2.40 Å; nearest metal Zn at 3.05 Å", "moved_from_there_Å": 0.5, "s_electrons_gained_in_r²SCAN": 0.08, "initial-state_shift_in_r²SCAN_eV": 0.51, "of_which_the_change_from_the_perfect_film_eV": 0.65, "shift_with_the_hole_eV": {"r²SCAN": -0.03, "LAK": -0.09, "HSE06": -0.06}}], "other_atoms_within_4_Å": {"columns": "the atom (and its neighbours), its distance from the defect in Å, its initial-state shift in r²SCAN, and the change in that from the perfect film, in eV", "rows": ["O 83 (In4) 1.80 0.02 -0.11", "In 58 (5 O and 1 H, was 5 O) 1.82 0.67 0.49", "O 91 (In4) 2.63 -0.27 0.04", "O 166 (In4) 2.82 0.65 0.17", "O 164 (In3Zn) 2.87 0.09 0.25", "O 143 (In2Zn) 2.89 -0.29 -0.26", "O 115 (In4) 2.96 0.09 0.00", "O 148 (In3) 3.00 0.04 0.15", "O 129 (In3Zn) 3.02 0.08 0.07", "In 15 (5 O) 3.08 0.10 -0.01", "O 88 (In4) 3.11 0.46 0.07", "In 34 (5 O) 3.43 -0.38 -0.02", "In 7 (5 O) 3.44 0.41 0.00", "O 73 (In4) 3.56 0.02 -0.09", "In 42 (5 O) 3.64 0.32 0.10", "O 157 (In4) 3.68 0.01 -0.15", "Zn 62 (4 O) 3.82 -0.03 0.13", "In 48 (6 O) 3.86 -0.09 -0.10", "In 25 (6 O) 3.89 -0.62 0.04", "In 41 (6 O) 3.91 -0.39 -0.28", "O 171 (In4) 3.92 -0.08 -0.10"]}, "initial-state_shifts_in_r²SCAN_of_the_cell's_101_O": {"mean_change_from_the_perfect_film_of_the_13_within_4_Å_eV": -0.04, "greatest_eV": {"here": 0.74, "at_the_same_sites_in_the_perfect_film": 0.75}, "number_over_+0.8_eV": {"here": 0, "at_the_same_sites_in_the_perfect_film": 0}}, "rough_addition_to_the_shifts_beside_the_defect_if_it_were_alone,_with_no_background_or_free_carriers,_as_a_point_charge_in_the_film's_calculated_static_permittivity_eV": -0.17, "mean_seconds_for_one_hole_on_16_vCPUs,_with_the_last_two_starting_from_r²SCAN's_orbitals": {"the start in PBEsol": 229, "r²SCAN": 338, "LAK": 456, "HSE06": 2203}, "run_times": ["r²SCAN ground state, with core levels and field gradients, in VASP, 2 runs (174 atoms): 443 to 604 s each on 16 vCPUs (AMD EPYC, Intel Xeon).", "single points with a core hole in r²SCAN, then LAK, then HSE06, in VASP, 4 runs (174 atoms): 2,484 to 4,170 s each on 16 vCPUs (AMD EPYC, Intel Xeon).", "LAK ground state, with core levels and field gradients, in VASP (174 atoms): 662 s on 16 vCPUs (Intel Xeon).", "HSE06 ground state, with core levels and field gradients, in VASP (174 atoms): 3,383 s on 16 vCPUs (AMD EPYC)."]}